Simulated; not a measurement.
{"formula": "CsMgH3", "space_group": "R-3m", "property": "point defect", "of": {"defect": "Mg vacancy", "site": ["Mg", "6c", 0, 0, 0.3791]}, "method": {"name": "r²SCAN supercell at one k-point, searched from several starting structures in PBEsol, corrected for its size, and set against HSE06's band edges", "program": "VASP 6.6.1, with our DFT code for the band edges and the permittivity, and pydefect 0.10.1 for the correction"}, "notes": ["The remaining notes are on the crystal's structure and ground state.", "The measured crystal that matches it was made under high pressure, and may be only metastable at normal pressure.", "The gap in r²SCAN is typically 20 to 30% too narrow, by our tests."], "caution": "Some of these results are doubtful; see the notes after them.", "values": {"host_band_gap_eV": 3.67, "stable_charges": [2, 0, -2], "transition_levels": [{"charges": "+2/0", "above_valence_band_eV": 1.73, "below_conduction_band_eV": 1.95}, {"charges": "0/-2", "above_valence_band_eV": 2.74, "below_conduction_band_eV": 0.94}], "formation_energy_with_fermi_level_at_valence_band_top_eV": {"+2": -1.38, "+1": 1.23, "0": 2.08, "-2": 7.55}, "formation_energy_with_fermi_level_in_mid_gap_eV": 2.08, "growth_for_these_energies": {"chemical_potentials_from_elements_at_0_K_eV": {"Mg": 0.0}, "in_equilibrium_with": ["elemental Mg", "solid Cs₄Mg₃H₁₀ from the Materials Project"]}}, "structure": {"cell": {"a": 6.232, "c": 22.249}, "sites": [["Cs", "3a", 0, 0, 0], ["Cs", "6c", 0, 0, 0.2132], ["Mg", "3b", 0, 0, 0.5], ["Mg", "6c", 0, 0, 0.3791], ["H", "9e", 0.5, 0, 0], ["H", "18h", 0.1362, 0.8638, 0.5591]], "relaxed_in": "r²SCAN", "starting_structure": "a measured one, of the deuterated compound, from the Crystallography Open Database"}, "ground_state": {"method": "r²SCAN", "program": "our DFT code", "energy_above_hull_meV_per_atom": 0, "magnetic_order": "none"}, "notes_on_the_results": {"notes": ["Charges from +2 to −2 were calculated, in a supercell of 60 atoms whose images lie 10.3 Å apart. There, at one mean-value k-point, away from Γ, VASP relaxed 25 defect structures with PBEsol, and then, with r²SCAN, the best at each charge that the defect held. A relaxation stops, often at its first step in the second functional, once it is predicted to gain under 4 meV more in the first or 8 meV in the second, and that gain is counted. One that runs out of steps may have up to 50 meV left. The size correction (after Kumagai and Oba) uses a static permittivity of 7.9. Of two sites it is on the one that is lowest at a charge of −2, by 0.29 eV in PBEsol. Its other charges were started only there, and on another site its levels may differ.", "Aligned by the mean electrostatic potential, HSE06's valence-band top lies 0.41 eV below r²SCAN's, and its conduction-band bottom 0.02 eV above r²SCAN's, whose gap is 3.25 eV with the supercell's settings. Unless it is said below, a deep level stays put while those edges move, so its depth changes by that edge's shift.", "The level (+2/0) takes more than one electron at once (negative U), and there the charge +1 lies 0.87 eV higher. The level (0/−2) takes more than one electron at once (negative U), and there the charge −1 lies 0.73 eV higher with its hole self-trapped (and its self-interaction taken out).", "At a charge of −2, its 6 nearest H (at first 2.01 to 2.07 Å away) move about 0.35 Å outwards. At a charge of 0, one H atom nearby moves 2.5 Å, into the empty site, and then has 1 H at 0.75 Å. At a charge of +2, one H atom nearby moves 3.4 Å, into the empty site, and then has 1 H at 0.77 Å, while 2 other H atoms move 1.9 to 2.3 Å, and 4 atoms have between them formed 2 H–H bonds of 0.78 Å.", "By these energies the crystal can't form from H₂ at 1000 K and 1 bar (−0.71 eV for H), so the growth that needs the least of that gas is taken, whether or not it is the best.", "At a charge of 0 or above, the vacancy's holes can bond the anions around it in many ways. So further starting structures brought those anions together, or moved one towards the empty site. The most promising new structures, if any, were also relaxed in r²SCAN, and count where it finds them clearly lower. A still lower one isn't ruled out. At a charge of −1 the hole is trapped on the sites of two H that were 2.93 Å apart and have joined into H₂, and its level is taken to move with the valence-band top. The orbital beside those two H is unlike the valence band's, so a better functional would move the two differently, and the energy is less certain than usual. Zero-point motion, which is large for H, is left out.", "With the Fermi level at the valence-band top, the formation energy is 5.54 eV at a charge of −1. By these runs that charge is never stable.", "With the Fermi level less than 0.69 eV above the valence-band top its energy is below zero, so it would form until it had pushed the Fermi level back.", "Only the nearest neighbours are listed, so longer bonds may be left out. HSE06 often makes so wide a gap too narrow, by a few tenths of an eV or, in the widest, by over 2 eV, so levels may lie further from one edge or both than is given, and one just inside the true gap may be missed. The edges' error also passes into the formation energies of charged states, and of those with a shallow or localised carrier.", "Another form of this crystal is 3 meV per atom lower, so this one may be unstable to a distortion that this supercell can't hold."], "on_the_method": {"known_error": "This sort of defect wasn't checked systematically, but donors' levels deeper than 0.1 eV were 0.4 eV from measured ones on average, and anion vacancies' 0.6 eV; formation energies were 0.5 eV off for Schottky and Frenkel pairs, nearly all in halides, and a like calculation of neutral oxygen vacancies was 0.8 eV off."}}, "run_times": {"this_property": ["Our DFT code, r²SCAN single point (15 atoms, 49 k-points): 6 s on 4 vCPUs (Intel Xeon).", "Our DFT code, HSE06 single point with band energies (15 atoms, 25 k-points, bands at 2 k-points): 21 s on 16 vCPUs (AMD EPYC).", "Our DFT code, r²SCAN single point with band energies (15 atoms, 108 k-points, bands at 4 k-points): 10 s on 4 vCPUs (Intel Xeon).", "Our DFT code, r²SCAN DFPT Γ-point phonons, permittivity and Born charges with their ground state (15 atoms, 49 k-points, further k-points of its own for the field's response): 17 s on 16 vCPUs (AMD EPYC).", "pydefect, finite-size charge corrections, 38 runs: 2 to 7 s each on 4 vCPUs, summing to 1.9 min.", "Its runs, timed or not, include those on the perfect crystal, and any on an element, but not those behind its hull of competing phases."]}}